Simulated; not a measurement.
{"formula": "Ag3ZnAl4", "space_group": "Immm", "property": "electric field gradients and quadrupole couplings", "method": {"name": "r²SCAN", "program": "dft", "known_error": "In our tests on 74 crystals, 83 quadrupole couplings of various elements lay typically 10% from the measured ones, and within 25% four times in five, though small ones can be far off."}, "notes": ["The gradients are for atoms at rest. Vzz is the tensor's principal value of largest size. A coupling is the size of eQVzz/h, for the isotope's tabulated quadrupole moment Q (Stone, IAEA, INDC(NDS)-0833, 2021). A site's number counts its element's sites in the structure's order."], "caution": "Some of these results are doubtful; see the notes after them.", "values": {"sites": {"Ag1": {"Vzz_1e21_V_per_m2": 4.31, "asymmetry": 0.54}, "Ag2": {"Vzz_1e21_V_per_m2": -2.49, "asymmetry": 0.37}, "Zn": {"Vzz_1e21_V_per_m2": 8.34, "asymmetry": 0.65, "isotope": "67Zn", "quadrupole_coupling_size_MHz": 24.6, "highest_NQR_line_MHz": 6.89}, "Al": {"Vzz_1e21_V_per_m2": -1.03, "asymmetry": 0.31, "Vzz_axis": "towards a neighbouring Al", "isotope": "27Al", "quadrupole_coupling_size_MHz": 3.66, "highest_NQR_line_MHz": 1.08}}}, "structure": {"cell": {"a": 2.901, "b": 7.245, "c": 13.056}, "sites": [["Ag", "2a", 0, 0, 0], ["Ag", "4j", 0.5, 0, 0.3331], ["Zn", "2c", 0.5, 0.5, 0], ["Al", "8l", 0, 0.3119, 0.3451]], "relaxed_in": "r²SCAN", "starting_structure": "a calculated one from the Alexandria database"}, "ground_state": {"method": "r²SCAN", "program": "dft", "energy_above_hull_meV_per_atom": 83, "magnetic_order": "none"}, "notes_on_the_results": {"notes": ["By Löwdin's projections, Al's p orbital along the axis of Vzz holds 0.89 electrons, and the two across it 0.79 each on average. These counts move charge from anions to cations, so they compare only between sites with like neighbours, and to about 0.03 electron. In our tests an imbalance of under 0.2 electron followed the gradient poorly.", "At Ag1, Ag2 and Zn, a coarser mesh of k-points may change the gradient by up to a quarter, or by 0.04 × 10²¹ V/m² where it is small."]}, "run_times": {"this_property": ["r²SCAN single point with electric field gradients, 2 runs (8 atoms): 10 s (1,536 k-points) and 11 s (3,136 k-points) on 16 vCPUs.", "r²SCAN single point (8 atoms, 640 k-points): 24 s on 4 vCPUs (Intel Xeon).", "Together these used 7.2 vCPU-minutes."]}}